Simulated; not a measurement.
{"formula": "KNa2MnS4", "space_group": "I-42m", "property": "magnetic ordering temperature, exchange couplings and magnons", "method": {"name": "r²SCAN+rVV10 fit to collinear orders' energies, with a classical Monte Carlo", "program": "The DFT code and UppASD 6.0.2", "known_error": "On insulators in our tests, it came within a quarter of the measured ordering temperature for 8 of 17, and was mostly too high."}, "notes": ["The couplings are from the energies of collinear orders, with the relaxed crystal held. 12 runs were made, in cells of up to 32 atoms. The k-meshes have 16 to 36 points.", "The magnons are from linear spin-wave theory without anisotropy.", "The Curie–Weiss temperature is much rougher than an ordering temperature, and can have the wrong sign where couplings compete.", "A coupling's neighbours are the number of such pairs that an atom of its first site has, on average.", "With the same couplings, quantum spins S would have mean-field and Curie–Weiss temperatures (S + 1)/S times as large as these classical ones.", "For Cr, Mn, Fe and Ni, r²SCAN's couplings are about 1.2 to 2.2 times too strong (judging by Alaei et al., arXiv:2504.15764). Classical spins order too low, which partly hides that in the temperature.", "The remaining notes are on the crystal's structure and ground state.", "Without a U, the gap in r²SCAN+rVV10 of a compound with moments on an open d shell can be several times too narrow.", "r²SCAN+rVV10 can choose the wrong magnetic order, or give one to a crystal that really has none."], "caution": "Some of these results are doubtful; see the notes after them.", "structure": {"cell": {"a": 7.037, "c": 7.976}, "sites": [["K", "2a", 0, 0, 0], ["Na", "4d", 0, 0.5, 0.25], ["Mn", "2b", 0, 0, 0.5], ["S", "8i", 0.1759, 0.1759, 0.3527]], "relaxed_in": "r²SCAN+rVV10", "starting_structure": "a calculated one from the Alexandria database"}, "values": {"neel_temperature_K": 27, "mean_field_temperature_K": 36, "curie_weiss_temperature_K": -46, "model_keeps_the_order": true, "magnon_bandwidth_meV": 11, "fastest_magnon_speed_km_per_s": 6.4, "slowest_magnon_speed_km_per_s": 5.0, "mean_spins_with_what_they_induce_μB": {"Mn": 2.0}, "chief_couplings": [{"pair": "Mn–Mn", "distance_Å": 6.38, "neighbours": 8, "spins": "opposed", "J_meV": -1.33}, {"pair": "Mn–Mn", "distance_Å": 7.04, "neighbours": 4, "spins": "parallel", "J_meV": -0.3}]}, "ground_state": {"method": "r²SCAN+rVV10", "program": "dft", "energy_above_hull_meV_per_atom": 127, "magnetic_order": "antiferromagnetic"}, "notes_on_the_results": {"notes": ["They are fitted to E = −Σ J e·e over pairs of unit vectors, so a positive J favours parallel spins. There are 3 couplings, out to 8.0 Å, which take in those of longer bonds. Of the couplings, 1 is too small to tell from none, and taken as none. The fit misses the energies by 0.11 meV per spin, where those energies span 11 meV per spin. So large a misfit could hide weak couplings that matter, so the results are rough.", "All of one atom's couplings add up to: Mn +9.41 meV. In such a sum each counts as positive where it favours this order. In the model, parallel spins lie 11 meV per spin above this order, with the structure held.", "In the model this order is stable against every small turn, so no spiral, canting or other order lies lower."]}, "run_times": {"this_property": ["r²SCAN+rVV10 single point, 4 runs (16 atoms, spin-polarised): from 18 s to 22 s (both of those: 36 k-points) on 4 vCPUs (Intel Xeon), summing to 80 s.", "r²SCAN+rVV10 single point, 8 runs (spin-polarised): from 6 s (16 atoms, 30 k-points) to 22 s (32 atoms, 16 k-points) on 16 vCPUs (Intel Xeon), summing to 1.7 min.", "UppASD, classical Heisenberg Monte Carlo temperature scan with the model's ground state and spin waves (2 spins and 12 couplings per cell, supercells of some thousands of spins): 24 s on 16 vCPUs (AMD EPYC).", "Together these used 39 vCPU-minutes."]}}